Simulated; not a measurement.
{"formula": "LuVO4", "space_group": "I4_1/amd", "property": "Seebeck coefficient against doping and temperature", "of": {"carriers": "holes"}, "method": {"name": "Boltzmann equation at a constant relaxation time, on r²SCAN's bands with spin–orbit coupling", "program": "The DFT code and BoltzTraP2 26.3.1", "known_error": "In our only tests with gaps over 1 eV in r²SCAN, on three oxides and TiCoSb, whose gaps reach 2.2 eV, it fell short of all 14 measured coefficients, typically by a third."}, "notes": ["r²SCAN puts lutetium's filled 4f level too high, which may make the holes too heavy. In our tests on 66 wide-gap oxides of Lu, their conductivity mass in r²SCAN was typically 1.5 times that on HSE06's bands, and in 20 it was over twice that.", "BoltzTraP2 interpolated the bands from 68 k-points that symmetry leaves distinct, and misses further points near the edges by about 1 meV.", "Each mass is that of one parabolic band with as many holes and the same conductivity or Seebeck coefficient.", "The values without an axis are for grains of all orientations side by side.", "While one sign of carrier conducts, the coefficient depends on how the relaxation time changes with energy, and not on its length. The second set of values has scattering in proportion to the density of states, which in doped crystals missed measurements by more, nearly always falling short, and sometimes had the wrong sign.", "Doping only moves the Fermi level in the static crystal's bands, which is crude at 10²¹ per cm³. Phonon drag and polarons are left out, and whether the crystal can be so doped or so heated isn't calculated.", "The remaining notes are on the crystal's structure and ground state.", "In our tests on thirteen oxides of pentavalent V, the gap in r²SCAN was from 13% narrower than the measured one to 30% wider, and more often wider."], "caution": "Some of these results are doubtful; see the notes after them.", "structure": {"origin_choice": 2, "cell": {"a": 7.017, "c": 6.214}, "sites": [["Lu", "4a", 0, 0.75, 0.125], ["V", "4b", 0, 0.25, 0.375], ["O", "16h", 0, 0.0632, 0.1995]], "relaxed_in": "r²SCAN", "starting_structure": "a measured one from the Crystallography Open Database"}, "values": {"net_doping_per_cm3": [1e+18, 1e+19, 1e+20, 1e+21], "seebeck_coefficient_microvolt_per_K": {"300 K": [798, 600, 402, 214], "600 K": [890, 692, 493, 298], "900 K": [922, 724, 526, 328]}, "seebeck_coefficient_with_scattering_by_density_of_states_microvolt_per_K": {"300 K": [732, 534, 336, 145], "600 K": [838, 639, 441, 249], "900 K": [889, 691, 493, 296]}, "seebeck_coefficient_by_axis_microvolt_per_K": {"a": {"300 K": [794, 596, 398, 211], "600 K": [883, 685, 486, 290], "900 K": [915, 717, 518, 320]}, "c": {"300 K": [809, 611, 413, 224], "600 K": [906, 708, 509, 313], "900 K": [938, 739, 541, 343]}}, "conductivity_over_relaxation_time_1e18_per_ohm_m_s": {"300 K": [0.0034, 0.034, 0.34, 3.3], "600 K": [0.0027, 0.027, 0.27, 2.7], "900 K": [0.0023, 0.023, 0.23, 2.2]}, "conductivity_over_relaxation_time_by_axis_1e18_per_ohm_m_s": {"a": {"300 K": [0.0038, 0.038, 0.38, 3.6], "600 K": [0.0029, 0.029, 0.29, 2.8], "900 K": [0.0023, 0.023, 0.23, 2.3]}, "c": {"300 K": [0.0028, 0.028, 0.28, 2.8], "600 K": [0.0025, 0.025, 0.25, 2.5], "900 K": [0.0022, 0.022, 0.22, 2.2]}}, "fermi_level_below_the_valence_band_top_eV": {"300 K": [-0.18, -0.12, -0.06, 0.01], "600 K": [-0.41, -0.29, -0.18, -0.05], "900 K": [-0.67, -0.49, -0.31, -0.13]}, "conductivity_mass_in_electron_masses": {"300 K": [8.2, 8.2, 8.2, 8.5], "600 K": [10, 10, 10, 11], "900 K": [12, 12, 12, 13]}, "seebeck_mass_in_electron_masses": {"300 K": [11, 11, 11, 11], "600 K": [11, 11, 11, 11], "900 K": [9.2, 9.2, 9.2, 9.1]}, "highest_power_factor_over_relaxation_time_1e10_W_per_m_K2_s": {"300 K": 15, "600 K": 24, "900 K": 24}, "doping_at_that_power_factor_per_cm3": {"300 K": 1e+21, "600 K": 1e+21, "900 K": 1e+21}, "seebeck_coefficient_at_that_power_factor_microvolt_per_K": {"300 K": 214, "600 K": 298, "900 K": 328}, "gap_of_these_bands_eV": 3.32}, "ground_state": {"method": "r²SCAN", "program": "dft", "energy_above_hull_meV_per_atom": 0, "magnetic_order": "none"}, "notes_on_the_results": {"notes": ["The holes are so heavy that they may hop rather than move in bands, which the calculation assumes.", "The bands have a gap of 3.32 eV, against a gap of 3.32 eV without spin–orbit coupling.", "Within 0.3 eV of their top, the valence bands have maxima at Γ (one valley), at a point near k = (0, 0, 0.31) (2 valleys, 0.07 eV lower) and at Γ (one valley, 0.22 eV lower). Here k is in the reciprocal axes of the conventional cell. Valleys with a barrier of under 15 meV between them count as one.", "The highest power factor is sought among the dopings of 10¹⁷ to 10²¹ per cm³ that give the coefficient the carriers' own sign, and leave the Fermi level within 0.5 eV of the gap. At 300, 600 and 900 K it is still rising at one of those limits."]}, "run_times": {"this_property": ["r²SCAN+SOC single point with band energies, 2 runs (12 atoms, 4×4×4 k-mesh): 23 s (bands at 56 k-points) and 27 s (bands at 36 k-points) on 16 vCPUs (AMD EPYC).", "BoltzTraP2, band interpolation and Boltzmann transport (12 atoms, 19 bands, 68 irreducible k-points): 8 s on 4 vCPUs (AMD EPYC).", "BoltzTraP2, band interpolation and search for valleys (12 atoms, 19 bands, 68 irreducible k-points): 3 s on 4 vCPUs (AMD EPYC).", "Together these used 14 vCPU-minutes."]}}